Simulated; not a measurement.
{"formula": "BaMgAsF", "space_group": "P4/nmm", "property": "point defect", "of": {"defect": "Cr on Mg's site"}, "method": {"name": "DD-RSH-CAM supercell at one k-point, with the atoms held where r²SCAN left them after a search in PBEsol, and corrected for its size", "program": "Our DFT code for the hybrid's energies, with VASP 6.6.1 for the search and the defect's orbitals, our DFT code for the band gap and the permittivities, and pydefect 0.10.1 for the correction", "known_error": "Only four levels of V to Ni in semiconductors were checked, which were 0.5 eV from measured ones on average and up to 1.2. Those checks against measurement, and any on this hybrid's levels in the notes, took its energies from VASP, and weren't repeated with our DFT code's, which are used here."}, "notes": ["Charges from +4 to −4 were calculated, in a supercell of 48 atoms whose images lie 9.8 Å apart. There, at one mean-value k-point, away from Γ, VASP relaxed 49 defect structures with PBEsol, and then, with r²SCAN, the best at each charge that the defect held. A relaxation stops, often at its first step in the second functional, once it is predicted to gain under 4 meV more in the first or 8 meV in the second, and that gain is counted. One that runs out of steps may have up to 50 meV left. The size correction (after Kumagai and Oba) uses a static permittivity of 13.1 to 13.7 by axis.", "Only the nearest neighbours are listed, so longer bonds may be left out.", "In our tests on seven alkali halides, DD-RSH-CAM's gap was within 0.45 eV of the measured one in five, and 0.8 and 1.3 eV too wide in the two fluorides. So this gap may be too wide, and levels may lie nearer one edge or both than is given.", "The remaining notes are on the crystal's structure and ground state.", "The gap in r²SCAN is typically 20 to 30% too narrow, by our tests."], "caution": "Some of these results are doubtful; see the notes after them.", "values": {"host_band_gap_eV": 2.63, "stable_charges": [2, 1, 0, -1], "transition_levels": [{"charges": "+2/+1", "above_valence_band_eV": 0.03, "below_conduction_band_eV": 2.6}, {"charges": "+1/0", "above_valence_band_eV": 0.46, "below_conduction_band_eV": 2.17}, {"charges": "0/-1", "above_valence_band_eV": 1.75, "below_conduction_band_eV": 0.88}]}, "structure": {"origin_choice": 2, "cell": {"a": 4.397, "c": 9.608}, "sites": [["Ba", "2c", 0.25, 0.25, 0.346], ["Mg", "2a", 0.75, 0.25, 0], ["As", "2c", 0.25, 0.25, 0.8401], ["F", "2b", 0.75, 0.25, 0.5]], "relaxed_in": "r²SCAN", "starting_structure": "a calculated one, made by putting other elements into a structure from the Materials Project or the Crystallography Open Database and relaxing it with the learned potential PET-OMat"}, "ground_state": {"method": "r²SCAN", "program": "our DFT code", "energy_above_hull_meV_per_atom": 0, "magnetic_order": "none"}, "notes_on_the_results": {"notes": ["VASP then ran DD-RSH-CAM on eight of the defect's structures and on the perfect cell, with the atoms held. Those are the states that were stable in r²SCAN or might become so, with any other spin that lay lowest in PBEsol but that neither of the two could hold, and the hybrid hasn't tested any other charge. The valence-band top is the perfect cell's highest level, moved by r²SCAN's step from its k-point to the true top, and the gap of 2.6 eV is DD-RSH-CAM's by our DFT code. DD-RSH-CAM's share of exact exchange falls from 100% at short range to 18% at long range, which is the inverse of the crystal's electronic permittivity, and is half way between at 0.4 Å. Our DFT code then ran each of VASP's DD-RSH-CAM supercells again, with its own PAW files, starting from VASP's spins, and sought no other spin. The hybrid's energies and forces, the potentials for its size corrections and the perfect cell's levels are all our DFT code's. VASP's runs give only the shapes and heights of the defect's orbitals, which decide whether a state counts, and the atoms' shares of the spin.", "As the Fermi level rises through the gap, the defect's charge goes from +2 to +1, then 0, then −1. (+2/+1) lies 0.03 eV above the valence-band top and 2.60 eV below the conduction-band bottom. (+1/0) lies 0.46 eV above the valence-band top and 2.17 eV below the conduction-band bottom. (0/−1) lies 1.75 eV above the valence-band top and 0.88 eV below the conduction-band bottom.", "Counting from the valence-band top, the study from r²SCAN's energies, in HSE06's gap of 2.2 eV, has (+2/+1) at 0.30 eV; (+1/0) at 0.80 eV; (0/−1) at 1.31 eV. That puts (+2/+1) 1.90 eV, (+1/0) 1.40 eV and (0/−1) 0.89 eV below HSE06's conduction-band bottom. That study's figures are by VASP.", "At a charge of +2, with two unpaired electrons and 78% of the atoms' spin on one Cr, it has 4 As at 2.48 Å and 4 Mg at 3.16 Å, where Mg had 4 As at 2.68 Å and 4 Mg at 3.11 Å. At a charge of +1, with three unpaired electrons and 87% of the atoms' spin on one Cr, it has 4 As at 2.57 Å and 4 Mg at 3.14 Å, where Mg had 4 As at 2.68 Å and 4 Mg at 3.11 Å. At a charge of 0, with four unpaired electrons and 97% of the atoms' spin on one Cr, it has 4 As at 2.66 Å and 4 Mg at 3.10 Å, where Mg had 4 As at 2.68 Å and 4 Mg at 3.11 Å. At a charge of −1, with five unpaired electrons and 97% of the atoms' spin on one Cr, it has 4 As at 2.75 Å and 4 Mg at 3.03 Å, where Mg had 4 As at 2.68 Å and 4 Mg at 3.11 Å.", "In DD-RSH-CAM some of the charge is in a band at a charge of +3, −2, −3 and −4, so those are left out.", "Where Cr has a partly filled d or f shell, its levels are less sure, since its structures and spins come from semilocal functionals, and a hybrid too can misplace such a shell. That near the valence-band top, and at so high a charge, (+2/+1) may not lie in the gap at all, given the error of the correction for the cell's size."]}, "run_times": {"this_property": ["Our DFT code, r²SCAN DFPT permittivity and Born charges with their ground state (8 atoms, 72 k-points, further k-points of its own for the field's response): 53 s on 4 vCPUs (AMD EPYC).", "Our DFT code, RPA@r²SCAN dielectric matrix at one q-point with its ground state (8 atoms, 4 k-points, 775 empty bands, 150 eV screening cutoff): 11 s on 16 vCPUs (AMD EPYC).", "Our DFT code, DD-RSH-CAM single point (8 atoms, 64 k-points): 16 s on 16 vCPUs (AMD EPYC).", "Our DFT code, r²SCAN single point (8 atoms, 64 k-points): 8 s on 4 vCPUs (AMD EPYC).", "Our DFT code, HSE06 single point (8 atoms, 64 k-points): 23 s on 16 vCPUs (AMD EPYC).", "Our DFT code, r²SCAN single point with band energies (8 atoms, 147 k-points, bands at 4 k-points): 8 s on 4 vCPUs (AMD EPYC).", "Our DFT code, r²SCAN DFPT Γ-point phonons, permittivity and Born charges with their ground state (8 atoms, 72 k-points, further k-points of its own for the field's response): 32 s on 16 vCPUs (AMD EPYC).", "pydefect, finite-size charge corrections, 67 runs: 2 to 5 s each on 4 vCPUs, summing to 3.2 min.", "Our DFT code, DD-RSH-CAM single point of a supercell, 9 runs (48 atoms, 1 k-point): from 11 min to 41 min (spin-polarised) on 4 vCPUs (Intel Xeon), summing to 3.5 h.", "Its runs, timed or not, include those on the perfect crystal, and the semilocal search for the defect's structures."]}}